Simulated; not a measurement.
{"material": "amorphous SiO₂/largely crystalline HfO₂ with an oxide layer of 75% Eu and 25% Pr", "family": "dipole layers between amorphous silica and largely crystalline hafnia", "design": {"dopant": "Eu", "codopant": "Pr", "share": 25}, "added_cations_1e14_per_cm2": {"Eu": 5.44, "Pr": 1.81}, "method": "Learned potentials made this structure. NEP89 quenched the two films, and PET-MAD relaxed them, and then, with every mass set to 25 u, melted the middle of the stack at 5000 K, held it at 3200 K for 4.5 ps, cooled it to 1400 K in 9 ps and then to 100 K, and relaxed it. r²SCAN in VASP at 420 eV (PAW, Γ point, dipole correction) then relaxed it for up to 12 steps, towards 0.12 eV/Å. Atoms tagged 0 stayed where the potentials put them, and those tagged 2 moved as one body. A threshold shift is the vacuum step of a blank, which is the same stack with a layer of HfO₂, less this stack's. The learned potential is poor for open 4f shells, so it melted Y in place of Eu, and only the DFT relaxation tells the two apart. There Eu is trivalent, with its 4f electrons held in the core, so their levels are left out of the gap. The learned potential is poor for open 4f shells, so it melted La in place of Pr, and only the DFT relaxation tells the two apart. There Pr is trivalent, with its 4f electrons held in the core, so their levels are left out of the gap. Our DFT code has no PAW file of Eu, Gd or Yb with 4f in the core, so VASP calculated these cells. The undoped ones are our DFT code's.", "check_against_measurements": "This method missed its check: for six elements, differences between mean shifts were 0.32 V off, where 0.25 was allowed and predicting no change gives 0.44. That supports a large change's direction, and not its size. The other quantities are unchecked. No measured shift was compared for Eu. No measured shift was compared for Pr.", "limits": "There is no silicon channel, gate metal or fixed charge, and the layer was put at the interface by hand. The potentials have no explicit long-range electrostatics. PET-MAD's energies favour large dipoles more than r²SCAN's do, so it probably exaggerates differences between layers. The slab's free faces can set its gap. The melt's height is fixed by an assumed volume for each oxide, which the added thickness mostly repeats.", "note": "This is one small glass. Its step scatters from glass to glass by 0.6 to 1.2 V, depending on the layer, so only the mean of many is a prediction. A state's shares are of its weight inside VASP's PAW spheres, and another division would give other shares.", "caution": "Some of these results are doubtful; see the notes after them.", "zero_of_the_shifts": "The blank only adds HfO₂ to HfO₂, which should shift nothing, yet its vacuum step lies 0.26 ± 0.05 V from that of the stack with no layer, for an unknown cause. So the zero of these shifts is unsure by about that much, and those from the blank were mostly more negative than the measured ones.", "threshold_shift_of_all_cells_V": {"mean": -0.383, "standard_error": 0.066, "cells": 128, "mean_from_the_stack_with_no_layer": -0.118}, "r2SCAN": {"vacuum_step_hafnia_less_silica_eV": -0.709, "slab_gap_eV": 4.012, "highest_filled_state_shares": {"O": 0.92, "Si": 0.0, "Hf": 0.02, "Eu": 0.06, "Pr": 0.0}, "lowest_empty_state_shares": {"O": 0.12, "Si": 0.0, "Hf": 0.85, "Eu": 0.02, "Pr": 0.01}, "threshold_shift_V": -1.068, "largest_force_left_eV_per_angstrom": 1.584, "dopants": {"Eu": {"effective_coordination_number": 5.23, "oxygen_bond_angstrom": 2.314, "share_of_its_oxygens_on_Si": 0.58, "share_of_its_oxygens_on_Hf": 0.5}, "Pr": {"effective_coordination_number": 5.35, "oxygen_bond_angstrom": 2.371, "share_of_its_oxygens_on_Si": 0.62, "share_of_its_oxygens_on_Hf": 0.38}}, "Si_O_Si_bridges": 41, "oxygens_on_one_Si": 15, "O_O_bonds": 0}, "structure_from_the_learned_potentials": {"cell_angstrom": [10.5, 10.5, 30.0], "elements": "O O Si O Si Si Si O O O O Si O O O O O O O Si O Si O Si O Si Si O O Si O Si O O O O O Si O O Si O Si Si O O Si O O O O Si Si O O O Si O Si O O O O O O O O Si O Si Si O O O O O Hf O O Hf Hf Hf O O Hf O O O O O Hf O O Hf Hf Hf Hf O O O O O Hf O Hf O O O Hf O O O O O O O Hf Hf Hf Hf Hf O Hf Hf O O O O O O Hf O O Hf O O O Hf O O Hf O O O Eu O O O O O O Eu O Eu O O O Pr Eu O Eu Eu Pr O", "tags": "10101110010010010110101010010010010000111011101000000100111001110110001011212111111121122221121212111121122121122222111111212111111121111221111111111111111111111111", "positions_angstrom": [[3.213, 0.993, 9.951], [4.858, 1.587, 7.755], [5.0, 6.769, 9.668], [4.294, 5.002, 6.833], [0.273, 2.876, 11.592], [3.251, 1.492, 11.733], [4.668, 2.459, 14.275], [9.667, 4.363, 6.237], [8.791, 8.791, 8.381], [4.843, 1.922, 11.351], [9.619, 6.216, 7.901], [8.195, 3.984, 6.858], [4.102, 5.884, 10.652], [8.882, 0.385, 5.286], [7.023, 5.058, 6.502], [9.941, 3.202, 10.244], [2.601, 3.229, 6.022], [7.053, 1.163, 12.748], [9.178, 0.394, 9.908], [2.325, 1.642, 6.122], [5.57, 10.126, 17.17], [7.65, 1.052, 6.132], [8.219, 5.792, 15.549], [9.894, 7.629, 8.637], [8.682, 9.76, 12.314], [5.708, 5.776, 7.09], [1.197, 8.036, 6.361], [3.956, 3.454, 15.321], [0.794, 8.129, 7.959], [0.125, 5.529, 6.807], [5.862, 7.757, 10.624], [8.999, 10.402, 8.386], [2.305, 1.253, 7.725], [5.542, 7.315, 16.501], [0.942, 1.291, 5.38], [7.701, 0.554, 7.684], [5.988, 5.991, 8.678], [3.509, 1.893, 8.632], [4.946, 6.935, 12.971], [0.235, 7.804, 16.76], [6.254, 2.367, 12.006], [0.524, 9.231, 5.509], [6.235, 7.695, 12.243], [8.0, 4.411, 16.318], [0.096, 4.165, 12.557], [8.339, 3.732, 8.455], [3.581, 6.426, 12.119], [3.242, 3.494, 8.642], [4.696, 9.592, 7.198], [5.389, 7.23, 6.428], [7.774, 2.646, 6.079], [4.857, 0.524, 6.497], [4.173, 8.086, 7.106], [5.764, 3.267, 13.309], [3.883, 7.493, 8.6], [3.593, 0.827, 5.513], [8.402, 3.793, 10.073], [3.197, 4.57, 20.314], [7.37, 10.162, 13.193], [1.544, 5.079, 7.467], [6.196, 0.616, 5.598], [10.046, 1.519, 12.185], [7.245, 2.885, 10.839], [10.216, 7.408, 10.185], [0.556, 6.672, 5.74], [0.558, 9.742, 11.373], [2.654, 7.742, 11.843], [10.387, 0.167, 5.866], [2.803, 8.039, 6.245], [2.924, 4.26, 7.237], [9.715, 0.129, 11.418], [10.269, 0.291, 7.476], [2.68, 2.812, 22.03], [8.54, 1.13, 21.966], [6.18, 4.657, 22.89], [3.273, 1.047, 20.129], [1.905, 6.404, 23.867], [5.098, 6.426, 21.452], [0.57, 4.532, 20.722], [1.642, 6.221, 20.243], [1.126, 9.696, 16.547], [6.103, 7.022, 18.43], [6.055, 9.262, 12.731], [5.025, 8.361, 19.334], [9.59, 1.155, 23.645], [5.108, 9.962, 21.306], [2.665, 9.873, 18.267], [6.178, 1.157, 22.897], [8.376, 2.905, 23.992], [3.234, 8.155, 23.828], [7.068, 6.41, 22.272], [0.575, 4.263, 16.364], [2.587, 9.288, 15.288], [1.905, 9.901, 23.87], [4.084, 8.159, 21.908], [7.068, 2.906, 22.272], [1.614, 2.88, 20.164], [8.374, 6.399, 23.987], [7.845, 7.946, 18.041], [7.475, 6.33, 20.12], [10.161, 6.596, 19.69], [8.58, 8.093, 21.855], [9.592, 4.656, 23.632], [5.343, 1.186, 14.988], [9.053, 1.136, 19.906], [3.23, 1.153, 23.818], [0.153, 2.897, 22.929], [7.916, 2.902, 20.342], [7.068, 9.907, 22.275], [8.55, 4.758, 21.908], [2.717, 6.327, 22.069], [8.373, 9.901, 23.998], [0.152, 6.403, 22.931], [0.152, 9.901, 22.94], [6.177, 8.157, 22.899], [0.865, 4.65, 24.705], [4.199, 4.7, 22.081], [4.149, 1.172, 22.026], [4.609, 10.298, 18.858], [9.086, 4.67, 19.869], [4.433, 3.472, 19.01], [8.621, 1.261, 17.936], [9.59, 8.155, 23.641], [8.854, 8.188, 19.697], [3.232, 4.657, 23.817], [2.226, 6.135, 18.414], [0.572, 1.149, 20.595], [2.688, 10.008, 22.037], [8.571, 4.542, 17.883], [7.769, 9.98, 20.262], [10.12, 2.595, 17.128], [2.368, 8.14, 20.501], [0.865, 1.155, 24.714], [1.261, 6.087, 16.776], [10.249, 2.943, 19.117], [10.447, 9.669, 14.964], [5.425, 1.784, 18.535], [1.904, 2.902, 23.865], [0.864, 8.15, 24.712], [5.118, 5.162, 18.199], [1.702, 10.004, 20.078], [0.829, 1.156, 16.726], [6.462, 3.855, 16.341], [5.141, 2.974, 21.193], [4.866, 5.357, 15.852], [3.364, 2.055, 13.365], [2.618, 3.006, 18.448], [2.965, 10.41, 12.118], [7.642, 7.178, 12.771], [10.343, 9.553, 19.319], [8.228, 5.236, 10.669], [2.369, 9.338, 10.336], [7.508, 9.745, 14.751], [6.761, 1.546, 16.716], [1.863, 2.478, 11.48], [2.728, 5.958, 15.555], [10.481, 7.243, 13.712], [1.822, 3.912, 14.226], [9.558, 6.27, 11.93], [8.682, 2.984, 15.78], [8.982, 7.889, 15.154], [1.324, 8.952, 13.437], [4.941, 9.243, 15.196], [2.903, 5.256, 12.897]]}, "structure_after_r2SCAN": {"cell_angstrom": [10.5, 10.5, 30.0], "elements": "O O Si O Si Si Si O O O O Si O O O O O O O Si O Si O Si O Si Si O O Si O Si O O O O O Si O O Si O Si Si O O Si O O O O Si Si O O O Si O Si O O O O O O O O Si O Si Si O O O O O Hf O O Hf Hf Hf O O Hf O O O O O Hf O O Hf Hf Hf Hf O O O O O Hf O Hf O O O Hf O O O O O O O Hf Hf Hf Hf Hf O Hf Hf O O O O O O Hf O O Hf O O O Hf O O Hf O O O Eu O O O O O O Eu O Eu O O O Pr Eu O Eu Eu Pr O", "tags": "10101110010010010110101010010010010000111011101000000100111001110110001011212111111121122221121212111121122121122222111111212111111121111221111111111111111111111111", "positions_angstrom": [[3.138, 1.078, 9.981], [4.858, 1.587, 7.755], [4.99, 6.778, 9.665], [4.294, 5.002, 6.833], [0.253, 2.951, 11.618], [3.314, 1.662, 11.708], [4.884, 3.1, 14.066], [9.667, 4.363, 6.237], [8.791, 8.791, 8.381], [4.79, 2.279, 11.094], [9.619, 6.216, 7.901], [8.195, 3.984, 6.858], [4.129, 5.891, 10.675], [8.882, 0.385, 5.286], [7.023, 5.058, 6.502], [10.069, 3.279, 10.19], [2.601, 3.229, 6.022], [6.792, 1.224, 12.457], [9.213, 0.402, 9.892], [2.325, 1.642, 6.122], [5.769, 10.806, 17.048], [7.65, 1.052, 6.132], [7.4, 6.572, 15.473], [9.894, 7.629, 8.637], [8.627, 9.865, 12.273], [5.708, 5.776, 7.09], [1.197, 8.036, 6.361], [4.166, 4.319, 14.83], [0.794, 8.129, 7.959], [0.125, 5.529, 6.807], [5.803, 7.85, 10.587], [8.999, 10.402, 8.386], [2.305, 1.253, 7.725], [5.422, 8.355, 16.263], [0.942, 1.291, 5.38], [7.701, 0.554, 7.684], [5.988, 5.991, 8.678], [3.509, 1.893, 8.632], [4.988, 6.904, 12.934], [0.38, 8.683, 16.636], [6.248, 2.575, 11.744], [0.524, 9.231, 5.509], [6.224, 7.757, 12.196], [7.82, 5.192, 16.264], [0.038, 4.204, 12.609], [8.339, 3.732, 8.455], [3.546, 6.528, 12.094], [3.242, 3.494, 8.642], [4.696, 9.592, 7.198], [5.389, 7.23, 6.428], [7.774, 2.646, 6.079], [4.857, 0.524, 6.497], [4.173, 8.086, 7.106], [5.969, 3.641, 12.958], [3.883, 7.493, 8.6], [3.593, 0.827, 5.513], [8.543, 3.897, 10.031], [3.59, 5.575, 19.796], [7.301, 10.347, 13.054], [1.544, 5.079, 7.467], [6.196, 0.616, 5.598], [9.951, 1.623, 12.154], [7.353, 3.003, 10.687], [10.282, 7.491, 10.188], [0.556, 6.672, 5.74], [0.588, 9.852, 11.478], [2.806, 7.944, 11.776], [10.387, 0.167, 5.866], [2.803, 8.039, 6.245], [2.924, 4.26, 7.237], [9.72, 0.204, 11.419], [10.269, 0.291, 7.476], [3.048, 3.888, 21.569], [8.876, 2.141, 21.514], [6.532, 5.721, 22.417], [3.5, 2.103, 19.784], [2.257, 7.467, 23.394], [5.449, 7.458, 21.056], [1.002, 5.515, 20.248], [1.98, 7.215, 19.676], [1.027, 10.686, 16.404], [6.15, 8.174, 18.12], [6.045, 9.307, 12.758], [4.981, 9.294, 19.244], [9.942, 2.218, 23.171], [5.452, 11.072, 20.856], [2.786, 11.01, 17.968], [6.53, 2.22, 22.424], [8.728, 3.968, 23.518], [3.587, 9.219, 23.355], [7.42, 7.473, 21.798], [0.851, 5.118, 15.798], [2.573, 10.238, 15.329], [2.257, 10.964, 23.397], [4.422, 9.174, 21.393], [7.421, 3.969, 21.799], [2.107, 3.905, 19.609], [8.726, 7.463, 23.514], [7.997, 8.993, 17.586], [7.715, 7.581, 19.708], [10.426, 7.572, 19.33], [8.976, 9.168, 21.398], [9.944, 5.719, 23.159], [5.541, 1.971, 14.994], [9.46, 2.094, 19.518], [3.583, 2.216, 23.345], [0.506, 3.96, 22.455], [8.353, 3.916, 19.913], [7.42, 10.97, 21.802], [8.916, 5.84, 21.408], [3.068, 7.359, 21.571], [8.726, 10.964, 23.524], [0.505, 7.466, 22.458], [0.504, 10.964, 22.467], [6.53, 9.22, 22.426], [1.217, 5.714, 24.231], [4.528, 5.758, 21.598], [4.509, 2.252, 21.599], [4.785, 11.289, 18.648], [9.591, 5.617, 19.456], [5.024, 4.403, 18.583], [9.076, 2.122, 17.56], [9.942, 9.219, 23.167], [9.118, 9.141, 19.255], [3.585, 5.72, 23.343], [2.309, 6.935, 17.81], [0.893, 2.255, 20.214], [3.062, 11.034, 21.594], [8.89, 5.459, 17.517], [8.095, 10.97, 19.818], [10.214, 3.669, 16.68], [2.44, 9.15, 20.093], [1.217, 2.219, 24.24], [1.387, 7.024, 16.08], [10.708, 3.955, 18.595], [10.465, 10.372, 14.762], [5.808, 2.538, 18.408], [2.256, 3.966, 23.392], [1.216, 9.213, 24.239], [5.566, 6.273, 18.043], [1.907, 11.046, 19.765], [0.856, 2.232, 16.012], [6.394, 4.41, 16.633], [5.53, 4.018, 20.75], [5.034, 6.32, 15.479], [3.634, 2.302, 13.306], [3.246, 3.935, 17.948], [3.103, 10.592, 12.169], [7.662, 7.246, 12.586], [10.579, 10.652, 18.886], [8.46, 5.353, 10.623], [2.342, 9.44, 10.281], [7.448, 10.272, 14.636], [7.069, 2.106, 16.567], [1.851, 2.551, 11.644], [2.989, 7.352, 14.996], [10.649, 7.567, 14.107], [1.904, 3.906, 14.099], [9.673, 6.398, 12.064], [8.586, 3.928, 15.518], [8.946, 8.651, 15.269], [1.584, 9.268, 13.547], [4.845, 10.166, 15.021], [2.585, 5.498, 12.742]]}, "notes_on_the_results": {"known_limit": "Where our DFT code holds a lanthanide's 4f shell in the core, it uses pslibrary's PAW files with an added f projector. That projector was set by agreement with VASP, so a repeat in VASP isn't wholly independent. "}, "run_times": ["melt and quench of 2 cells with the learned potential PET-MAD, 64 runs (164 atoms): 2,054 to 5,279 s each on 4 vCPUs (AMD EPYC, Intel Xeon).", "r²SCAN relaxation in VASP, 128 runs (164 atoms): 1,186 to 5,922 s each on 16 vCPUs (AMD EPYC, Intel Xeon).", "HSE06 single point in VASP, 4 runs (164 atoms): 1,214 to 2,394 s each on 16 vCPUs (AMD EPYC)."]}